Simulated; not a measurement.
{"formula": "CuZn2Ga", "space_group": "P4/mmm", "property": "Bader charges", "method": {"name": "r²SCAN, with Bader's analysis of the density", "program": "our DFT code", "known_error": "In our tests on over 100 crystals, our DFT code's and VASP's mean charges of an element differed by 0.01 e in the median, and by about 0.3 e at most, in perchlorates, where our DFT code's match a calculation with all the electrons."}, "notes": ["A Bader charge is not an oxidation state: in a salt it's usually smaller, and in an alloy it also counts how the atoms share the space.", "Our own script averages the atoms' charges, and gives any maximum of the density on a bond between two like atoms of a non-metal or metalloid to those atoms.", "Electrons between the atoms, as in an electride, count as an atom's unless the density has a maximum there."], "structure": {"cell": {"a": 3.31, "c": 5.153}, "sites": [["Cu", "1a", 0, 0, 0], ["Zn", "2h", 0.5, 0.5, 0.2408], ["Ga", "1b", 0, 0, 0.5]], "relaxed_in": "r²SCAN", "starting_structure": "a calculated one from the Alexandria database"}, "values": {"mean_charges_e": {"Cu": -0.14, "Zn": 0.08, "Ga": -0.02}, "mean_basin_volumes_Å3": {"Cu": 13.7, "Zn": 13.7, "Ga": 15.5}}, "ground_state": {"method": "r²SCAN", "program": "our DFT code", "energy_above_hull_meV_per_atom": 97, "magnetic_order": "none"}, "run_times": {"this_property": ["Our DFT code, r²SCAN single point with Bader charges (4 atoms, 3,528 k-points): 29 s on 4 vCPUs (Intel Xeon)."]}}